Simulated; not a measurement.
{"formula": "Y3Co", "space_group": "C2/m", "property": "electric field gradients and quadrupole couplings", "method": {"name": "r²SCAN", "program": "dft", "known_error": "These runs use the DFT code's usual PAW data, as the ground state did."}, "notes": ["The gradients are for atoms at rest. Vzz is the tensor's principal value of largest size. A coupling is the size of eQVzz/h, for the isotope's tabulated quadrupole moment Q (Stone, IAEA, INDC(NDS)-0833, 2021). A site's number counts its element's sites in the structure's order.", "The gradients are those of the magnetic state, whose order, uneven filling of the orbitals or slight distortion can give a site a gradient or an asymmetry that the structure's symmetry forbids. Where it makes a site's atoms differ, the largest is given. An NQR line leaves out the hyperfine field of that order, which would split it.", "The remaining notes are on the crystal's structure and ground state.", "r²SCAN puts the magnetic metals Cr, Fe and Co too low in energy beside many of their compounds, so one that has been made can seem unstable, most of all where that element is among its competing phases.", "r²SCAN can give a metal moments that are too large, or that the real one lacks, and can choose the wrong order."], "caution": "The crystal's structure or ground state is in some doubt; see the notes after the results.", "values": {"sites": {"Y1": {"Vzz_1e21_V_per_m2": 4.26, "asymmetry": 0.09}, "Y2": {"Vzz_1e21_V_per_m2": 3.85, "asymmetry": 0.29}, "Y3": {"Vzz_1e21_V_per_m2": -2.68, "asymmetry": 0.7}, "Y4": {"Vzz_1e21_V_per_m2": 1.82, "asymmetry": 0.5}, "Y5": {"Vzz_1e21_V_per_m2": -1.72, "asymmetry": 0.73}, "Y6": {"Vzz_1e21_V_per_m2": -2.23, "asymmetry": 0.31}, "Co1": {"Vzz_1e21_V_per_m2": 3.29, "asymmetry": 0.55, "Vzz_axis": "along b", "isotope": "59Co", "quadrupole_coupling_size_MHz": 33.4, "highest_NQR_line_MHz": 6.94}, "Co2": {"Vzz_1e21_V_per_m2": 3.46, "asymmetry": 0.48, "Vzz_axis": "along b", "isotope": "59Co", "quadrupole_coupling_size_MHz": 35.1, "highest_NQR_line_MHz": 7.35}}}, "structure": {"cell": {"a": 12.401, "b": 3.596, "c": 19.469, "beta": 94.83}, "sites": [["Y", "4i", 0.0807, 0, 0.3805], ["Y", "4i", 0.0826, 0, 0.8812], ["Y", "4i", 0.3541, 0, 0.4536], ["Y", "4i", 0.3546, 0, 0.9548], ["Y", "4i", 0.3641, 0, 0.2769], ["Y", "4i", 0.3657, 0, 0.7773], ["Co", "4i", 0.2484, 0, 0.1419], ["Co", "4i", 0.2506, 0, 0.6423]], "relaxed_in": "r²SCAN", "starting_structure": "a calculated one from the Alexandria database"}, "ground_state": {"method": "r²SCAN", "program": "dft", "energy_above_hull_meV_per_atom": 12, "magnetic_order": "ferrimagnetic"}, "notes_on_the_results": {"notes": ["At Y1, Y2, Y3, Y4, Y5 and Y6, a coarser mesh of k-points may change the gradient by up to a quarter, or by 0.04 × 10²¹ V/m² where it is small.", "The remaining notes are on the crystal's structure and ground state.", "The crystal's relaxation began in space group Cmcm with 8 atoms in the primitive cell, and didn't keep that symmetry.", "Against the structure on which the magnetic orders were first compared, the lowest one's relaxation strains the crystal by up to 5.9% and shifts atoms by up to 0.33 Å."]}, "run_times": {"this_property": ["r²SCAN single point with electric field gradients (16 atoms, 480 k-points, spin-polarised): 13 min on 16 vCPUs (Intel Xeon).", "r²SCAN single point with electric field gradients on a coarser k-mesh as a check (16 atoms, 216 k-points, spin-polarised): 15 min on 16 vCPUs (Intel Xeon).", "Together these used 7.7 vCPU-hours."]}}